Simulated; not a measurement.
{"formula": "AcScNpO6", "space_group": "P-31c", "property": "electric field gradients and quadrupole couplings", "method": {"name": "r²SCAN+U (U = 1 eV on Np)", "program": "dft", "known_error": "In our tests on 74 crystals, none a known magnet or with a U, 83 quadrupole couplings lay typically 10% from the measured ones, but small ones can be far off, and in four salts with nearly degenerate d orbitals Fe's Mössbauer splittings were mostly 1.6 to 3 times too large."}, "notes": ["The gradients are for atoms at rest. Vzz is the tensor's principal value of largest size. A coupling is the size of eQVzz/h, for the isotope's tabulated quadrupole moment Q (Stone, IAEA, INDC(NDS)-0833, 2021).", "Spin–orbit coupling is left out, which can move the gradients at and beside Np. In our tests it moved some heavy elements' by next to nothing, and Bi's in Bi₂Se₃ by over half.", "We haven't compared a gradient at Ac with measurement, so the known error doesn't cover it.", "The gradients are those of the magnetic state, whose order, uneven filling of the orbitals or slight distortion can give a site a gradient or an asymmetry that the structure's symmetry forbids. Where it makes a site's atoms differ, the largest is given. An NQR line leaves out the hyperfine field of that order, which would split it.", "The remaining notes are on the crystal's structure and ground state.", "The ground state's moments on neptunium are the spins alone, without the orbital moments that spin–orbit coupling brings. The real moments on neptunium, and their order, may be quite different, or they may vanish.", "With spin–orbit coupling a gap in r²SCAN+U is usually too narrow, so it needn't be nearer the real one than the gap without.", "r²SCAN+U can choose the wrong magnetic order, or give one to a crystal that really has none."], "caution": "The crystal's structure or ground state is in some doubt; see the notes after the results.", "structure": {"cell": {"a": 5.568, "c": 10.53}, "sites": [["Sc", "2c", "1/3", "2/3", 0.25], ["Ac", "2b", 0, 0, 0], ["Np", "2d", "2/3", "1/3", 0.25], ["O", "12i", 0.0065, 0.3704, 0.6445]], "relaxed_in": "r²SCAN+U (U = 1 eV on Np)", "starting_structure": "a calculated one from the Alexandria database"}, "values": {"sites": {"Sc": {"Vzz_1e21_V_per_m2": 1.52, "asymmetry": 0.0, "Vzz_axis": "along c", "isotope": "45Sc", "quadrupole_coupling_size_MHz": 8.09, "highest_NQR_line_MHz": 1.73}, "Ac": {"Vzz_1e21_V_per_m2": -8.56, "asymmetry": 0.0}, "Np": {"Vzz_1e21_V_per_m2": null}, "O": {"Vzz_1e21_V_per_m2": 2.23, "asymmetry": 0.32, "isotope": "17O", "quadrupole_coupling_size_MHz": 1.38, "highest_NQR_line_MHz": 0.405}}}, "ground_state": {"method": "r²SCAN+U", "program": "dft", "energy_above_hull_meV_per_atom": 0, "magnetic_order": "ferromagnetic", "kind_of_order_is_decided_in_this_method": false}, "notes_on_the_results": {"notes": ["In 10²¹ V/m², Vzz comes out as +29.5 (asymmetry 0.00) at Np. That isn't given as a value, since the f shell may be partly filled, and this calculation can't be relied on for which of its orbitals are filled.", "The remaining notes are on the crystal's structure and ground state.", "The magnetic order is undecided, since the lowest states are too close to rank with confidence.", "The gap depends on the order: in r²SCAN+U and on the same k-points, another state, with opposed spins and no net moment, has a gap that is 0.10 eV wider.", "The electrons with a U may settle in several states, and this is the lowest that a search found in this cell."]}, "run_times": {"this_property": ["r²SCAN+U single point with electric field gradients (18 atoms, 196 k-points, spin-polarised): 40 s on 16 vCPUs (Intel Xeon)."]}}